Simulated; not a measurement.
{"formula": "Mo6Fe7", "space_group": "R-3m", "property": "pair of antisites", "of": {"defect": "Fe and Mo on each other's sites", "charge": 0}, "method": {"name": "r²SCAN supercell, relaxed in a fixed cell", "program": "dft", "known_error": "It wasn't checked against measurement; in our tests larger cells changed it by up to 0.52 eV, and may change it by more where the two atoms aren't neighbours or leave their sites."}, "notes": ["Two nearby atoms of unlike elements, from among Fe and Mo, were exchanged in an antiferromagnetic supercell of 104 atoms that repeats every 9.6 Å, and all atoms were relaxed in the fixed cell.", "An element's sites are numbered in the order in which the structure lists them.", "The remaining notes are on the crystal's structure and ground state.", "r²SCAN puts the magnetic metals Cr, Fe and Co too low in energy beside many of their compounds, so one that has been made can seem unstable, most of all where that element is among its competing phases.", "r²SCAN can give a metal moments that are too large, or that the real one lacks, and can choose the wrong order."], "structure": {"cell": {"a": 4.793, "c": 26.052}, "sites": [["Mo", "6c", 0, 0, 0.1682], ["Mo", "6c", 0, 0, 0.3499], ["Mo", "6c", 0, 0, 0.4537], ["Fe", "3a", 0, 0, 0], ["Fe", "18h", 0.1656, 0.8344, 0.7429]], "relaxed_in": "r²SCAN", "starting_structure": "a calculated one from the Materials Project"}, "values": {"energy_to_exchange_two_nearby_atoms_eV": 0.68}, "ground_state": {"method": "r²SCAN", "program": "dft", "energy_above_hull_meV_per_atom": 129, "magnetic_order": "antiferromagnetic"}, "notes_on_the_results": {"notes": ["The cheapest pair is Fe2–Mo3 (2.66 Å), whose exchange takes 0.68 eV.", "The mean distance to the atoms that were nearest to each site goes from 2.48 to 2.51 Å with Mo on Fe2's site (1 Mo and 6 Fe, which end at 2.41 to 2.71 Å) and from 2.63 to 2.60 Å with Fe on Mo3's site (3 Mo and 5 Fe, which end at 2.40 to 2.69 Å).", "The exchanged atoms' moments: Fe −2.7 μB, against −2.4 on its own site. Each is counted in a sphere whose size follows the atom's shortest bond, so part of a change can come from that. It has a net moment of 1.38 μB.", "A learned potential (PET-OMat) gave DFT its first guesses, and found no other low minimum by pushing the atoms around this pair, leaving aside any in which it goes back. Also relaxed: Fe2–Mo2 (2.86 Å), 0.09 eV higher; Fe2–Mo2 (2.78 Å), 0.11 eV higher; Fe1–Mo3 (4.18 Å), 0.17 eV higher; Fe1–Mo2 (2.80 Å), 0.19 eV higher; Fe2–Mo1 (2.69 Å), 0.34 eV higher; Fe2–Mo1 (2.77 Å), 0.39 eV higher; Fe1–Mo1 (4.38 Å), 0.63 eV higher. Part of that comparison is only on the relaxation's coarser k-points."]}, "run_times": {"this_property": ["The learned potential PET-OMat, relaxations of a supercell with an antisite pair (104 atoms, 8 defect positions): 28 s on 16 vCPUs (AMD EPYC).", "r²SCAN relaxation in a fixed cell, 12 runs (104 atoms, 16 k-points, spin-polarised): from 1.7 min (4 steps) to 10 min (5 steps) on 16 vCPUs, summing to 59 min.", "r²SCAN single point, 27 runs (spin-polarised): from 7 s (26 atoms, 64 k-points) to 11 min (104 atoms, 108 k-points) on 16 vCPUs, summing to 1.9 h.", "r²SCAN single point, 2 runs (104 atoms, 108 k-points, spin-polarised): 25 min each on 32 vCPUs (Intel Xeon).", "Together these used 73 vCPU-hours.", "Its runs, timed or not, include those on the perfect crystal."]}}